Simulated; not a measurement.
{"formula": "ScVO2(SeO3)2", "space_group": "P2_1/c", "property": "surface energy and band edges", "of": {"face": "(0 1 1)", "termination": "half a plane of O, with Se at 0.59 Å, O at 1.29 Å, O at 1.55 Å, half a plane of O at 1.73 Å and ScO at 1.86 Å beneath it as cut"}, "method": {"name": "r²SCAN on a slab, with HSE06 for the band edges that are marked so", "program": "dft", "known_error": "In our tests on ten faces, ionisation energies were on average 0.4 eV off in HSE06 and 0.8 in r²SCAN, and up to 1.1 and 1.7 too low (MgO), and seven faces' affinities 0.3 and 0.4 eV off on average, and up to 0.9 and 1.2; the surface energy is untested."}, "notes": ["The cut isn't flat, but goes round some atoms.", "The cut breaks 3.5 Sc–O (2.16 to 2.17 Å) and 1.7 Se–O (1.71 Å) bonds per nm², for the two new faces together.", "The slab is bare and stoichiometric. A learned potential (PET-OMat) chose its cut and starting positions, from which r²SCAN relaxed it, with its middle held. A reconstruction may have been missed.", "The remaining notes are on the crystal's structure and ground state.", "A real form can lie above another if it is made at high pressure or temperature. DFT can also misrank two forms, as r²SCAN puts rutile above anatase, and hcp Co above bcc.", "In our tests on thirteen oxides of pentavalent V, the gap in r²SCAN was from 13% narrower than the measured one to 30% wider, and more often wider."], "caution": "Some of these results are doubtful; see the notes after them.", "structure": {"cell": {"a": 6.621, "b": 15.919, "c": 6.683, "beta": 92.87}, "sites": [["Sc", "4e", 0.0584, 0.1983, 0.3555], ["V", "4e", 0.3314, 0.0166, 0.3152], ["Se", "4e", 0.0417, 0.1049, 0.851], ["Se", "4e", 0.4338, 0.684, 0.9731], ["O", "4e", 0.0247, 0.1766, 0.0361], ["O", "4e", 0.07, 0.1818, 0.6776], ["O", "4e", 0.1205, 0.0688, 0.3676], ["O", "4e", 0.2088, 0.5809, 0.6926], ["O", "4e", 0.2511, 0.6836, 0.1374], ["O", "4e", 0.37, 0.2177, 0.3828], ["O", "4e", 0.4242, 0.0618, 0.1301], ["O", "4e", 0.4956, 0.5723, 0.9694]], "relaxed_in": "r²SCAN", "starting_structure": "a measured one from the Crystallography Open Database", "slab": {"atoms": 144, "thickness_A": 18.5, "surface_cell": {"a": 6.62, "b": 17.26, "gamma": 91.1}}}, "values": {"surface_energy_J_per_m2": 0.36, "ionisation_energy_eV": 7.43, "electron_affinity_eV": 4.65, "ionisation_energy_hse06_eV": 8.06, "electron_affinity_hse06_eV": 4.11, "gap_at_face_eV": 2.78, "tensile_surface_stress_averaged_over_directions_N_per_m": 0.7, "outer_atoms_move_out_from_slab_middle_A": {"O": -0.2}}, "ground_state": {"method": "r²SCAN", "program": "dft", "energy_above_hull_meV_per_atom": 7, "magnetic_order": "none"}, "notes_on_the_results": {"notes": ["The surface stress isn't converged with thickness: a thinner slab gives 1.0 N/m.", "The remaining notes are on the crystal's structure and ground state.", "The crystal lies 7 meV per atom above another structure of this formula, a measured one (COD 4336278) in space group P2_1/c too but with its atoms arranged differently."]}, "run_times": {"this_property": ["The learned potential PET-OMat, first guess at the structure, which DFT may not use (48 atoms): 12 s on 4 vCPUs (AMD EPYC).", "The learned potential PET-OMat, screening and relaxations of candidate slabs, 4 runs: from 3.9 min (at most 128 atoms, 1 face) to 28 min (at most 200 atoms, 7 faces) on 16 vCPUs (AMD EPYC), summing to 58 min.", "r²SCAN relaxation in a fixed cell, 6 runs (cell with vacuum): from 32 s (48 atoms, 9 k-points, 7 steps) to 2.1 min (144 atoms, 6 k-points, 7 steps) on 16 vCPUs (AMD EPYC), summing to 7.9 min.", "r²SCAN single point, 11 runs: from 16 s (48 atoms, 24 k-points) to 2.1 min (144 atoms, 8 k-points, cell with vacuum) on 16 vCPUs (AMD EPYC), summing to 8.5 min.", "r²SCAN single point (48 atoms, 4 k-points, cell with vacuum): 30 s on 4 vCPUs (AMD EPYC).", "r²SCAN single point with band energies, 5 runs: from 9 s (48 atoms, 12 k-points, bands at 1 k-point) to 3.8 min (144 atoms, 8 k-points, bands at 17 k-points, cell with vacuum) on 16 vCPUs (AMD EPYC), summing to 9.3 min.", "HSE06 single point with band energies (48 atoms, 16 k-points, bands at 1 k-point): 40 s on 32 vCPUs (AMD EPYC).", "HSE06 single point, 3 runs (cell with vacuum): from 36 s (48 atoms, 4 k-points) to 1.9 min (96 atoms, 2 k-points) on 16 vCPUs (AMD EPYC), summing to 4.3 min.", "Together these used 24 vCPU-hours.", "These runs were for 3 cuts of its faces together."]}}